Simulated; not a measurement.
{"formula": "La8IrCu2", "space_group": "C2/m", "property": "Mössbauer parameters", "of": {"nucleus": "193Ir"}, "method": {"name": "r²SCAN", "program": "our DFT code", "known_error": "In our tests its isomer shifts missed 7 measured ones by 0.12 mm/s on average, of a range of 2.5, but none was in an alloy."}, "notes": ["The parameters are for atoms at rest. They are calculated with harder PAW data than usual. Velocities are for the γ ray of 73 keV. The splitting has the sign of eQVzz, for the ground level's tabulated quadrupole moment Q of +751 mb (Stone, IAEA, INDC(NDS)-0833, 2021).", "The hyperfine field rests on the calculated magnetic order, leaves out its orbital and dipolar parts, which can be as large, and isn't given as a value. It has hardly been tested at this nucleus, and may be several times off.", "The isomer shift is against Ir metal, from the density at the nucleus by a straight line that is fitted to the measured shifts of 7 sites. So few sites make the known error itself unsure, and five of them are complex ions, which we calculated in salts of our own choice. We have compared this nucleus's splitting with measurement in only one oxide, where they agreed.", "Spin–orbit coupling is left out, which can move the gradients at and beside Ir. In our tests it moved some heavy elements' by next to nothing, and Bi's in Bi₂Se₃ by over half.", "The gradients are those of the magnetic state, whose order, uneven filling of the orbitals or slight distortion can give a site a gradient or an asymmetry that the structure's symmetry forbids.", "In our repeats, our DFT code's and VASP's largest splittings of this nucleus differed by over a quarter in 8 of 34 crystals.", "Where the asymmetry is near 1, the signs and Vzz's axis say little."], "caution": "The crystal's structure or ground state is in some doubt; see the notes after the results.", "values": {"sites": {"Ir": {"isomer_shift_mm_per_s": 3.8, "contact_hyperfine_field_T": null}}}, "structure": {"cell": {"a": 18.954, "b": 4.049, "c": 9.262, "beta": 92.4}, "sites": [["La", "4i", 0.0943, 0, 0.5057], ["La", "4i", 0.1548, 0, 0.9899], ["La", "4i", 0.2672, 0, 0.6679], ["La", "4i", 0.4978, 0, 0.7884], ["Ir", "2a", 0, 0, 0], ["Cu", "4i", 0.3386, 0, 0.2678]], "relaxed_in": "r²SCAN", "starting_structure": "a calculated one from the Alexandria database"}, "ground_state": {"method": "r²SCAN", "program": "our DFT code", "energy_above_hull_meV_per_atom": 44, "magnetic_order": "ferromagnetic", "kind_of_order_is_decided_in_this_method": false}, "notes_on_the_results": {"notes": ["At Ir the calculation gives a contact hyperfine field of +24.3 T, counted as positive along the crystal's net spin moment.", "By Löwdin's projections, Ir's d orbitals hold 8.08 electrons, and dxy + dx²−y² − (dxz + dyz)/2 − dz² is +0.03, with z along the axis of Vzz. These counts move charge from anions to cations, so they compare only between sites with like neighbours, and to about 0.03 electron. A positive imbalance makes Vzz more positive, but uneven p orbitals, which aren't counted, often outweigh it.", "The remaining notes are on the crystal's structure and ground state.", "The magnetic order is undecided, since a rougher run with opposed spins, which are slight within the atomic spheres, ended near or below parallel spins and wasn't followed up. DFT often gives a metal weak moments that the real one lacks, so this one's may not be real."]}, "run_times": {"this_property": ["Our DFT code, r²SCAN single point with electric field gradients, 2 runs (11 atoms, spin-polarised, 800 eV cutoff): 6.6 min (270 k-points) and 13 min (576 k-points) on 16 vCPUs (Intel Xeon).", "Our DFT code, r²SCAN single point (11 atoms, 270 k-points, spin-polarised): 3.2 min on 16 vCPUs (Intel Xeon).", "Together these used 6.0 vCPU-hours."]}}